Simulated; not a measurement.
{"title": "A matched pair for the selective deposition of HfO₂: HfCp₂Me₂, with hexyne as the inhibitor, on W(110) and on SiO₂", "precursor": "HfCp₂Me₂ [bis(cyclopentadienyl)dimethylhafnium]", "inhibitor": "hexyne [3-hexyne]", "co-reactant": "H₂O [water]", "series": ["Selective deposition: each precursor, after hexyne [3-hexyne], on two surfaces. The first is bare W(110), and the second is amorphous SiO₂ with 4.1 OH per nm²", "Selective deposition: HfCp₂Me₂ [bis(cyclopentadienyl)dimethylhafnium], after each inhibitor, on two surfaces. The first is bare W(110), and the second is amorphous SiO₂ with 4.1 OH per nm²"], "method": "Plane-wave PAW DFT, on periodic slabs. Learned potentials quenched any glass and proposed the poses and paths, and r²SCAN+rVV10 refined the lowest, so it gives the structures, bond lengths and charges. The other functionals' energies are single points on those structures, with hybrids only where the slab has a gap. A lower pose or path may exist, and only a few sorts of first reaction were searched. On a layer those were up to three sorts at what is left of the surface, and one attack on the inhibitor.", "known_errors": "Such calculations failed our test of whether they predict a measured selectivity. A kinetic rule, which we fixed beforehand, turned their energies into a call of growth on one surface, on the other, or with no selectivity. It was right for 22 of 50 published cases (44%), where always saying “no selectivity” is right for 25. Of the 25 selective cases it got 6 and had 3 backwards, and it called 9 of the other 25 selective. Where all the functionals agreed it was right for 19 of 38. On 24 further cases it got 11, as does that same guess. This tests the slabs, the energies and that rule together, and says nothing of any one energy's accuracy. The simpler comparisons of rates that are given here weren't tested themselves, and neither they nor the methods' agreement should be read as a forecast of whether or where a film grows. Each surface is one small, ideal patch, which is taken to stay as it is. A rate is that of the most reactive site that was found, however scarce, so a face with few such sites can seem as reactive as one with many. Steps, grain boundaries, dirt, later reactions, the precursor's decomposition in the gas and the growth of nuclei are left out, so a ratio of first steps' rates isn't a film's selectivity. This method's transition states missed our check against measurements: r²SCAN+rVV10 put 18 of 19, mostly of small molecules on silicon and metals, lower against the gas than experiments do, and was off by 0.38 eV on average (76% of their mean size, or 3.7 decades in a rate at 250 °C), and rev-vdW-DF2 by 0.30 eV (59%). A second check judged r²SCAN+rVV10's mean errors by pass marks that we fixed beforehand. Its measurements are mostly of small molecules, and its desorptions mostly of weakly bound ones, near 200 K. The 55 free-energy barriers to desorption from metals were 22% off, mostly too high, which passes, but is no better than guessing one value for all (rev-vdW-DF2 was 30% off, mostly too low, and misses). Without Au and Ag r²SCAN+rVV10's error is 32%, which would miss. The 31 on bare oxides and graphite were 18% off, which passes (rev-vdW-DF2 was 29% off, and misses). The 20 prefactors of desorption were 1.5 decades off, mostly too high, which only just passes, but is no better than guessing one value for all. The 16 free-energy barriers to a first reaction on metals were 26% off, mostly too low, which misses (rev-vdW-DF2 was 26% off, mostly too low, and misses). The 14 free-energy barriers to a layer's decomposition on metals were 51% off, mostly too high, which misses, and is no better than guessing one value for all (rev-vdW-DF2 was 50% off, and misses). The worst was four times too high, in a perfect layer that left its fragments no free site, and 3 more layers gave no value. The 10 chances that a precursor reacts at a collision were 4.2 decades off, too high in 8, which misses, and is no better than guessing one value for all (rev-vdW-DF2 was 4.0 decades off, too high in 8, and misses). About half of those references are our estimates from the dose that saturates a face, whereas the calculation is for its best site. The 12 chances that H₂ or CH₄ reacts at a collision with a metal were 1.6 decades off, too high in 12, which passes (rev-vdW-DF2 was 1.0 decades off, too high in 10, and passes). The 43 full layers' densities were 27% off, which misses. On metals the outcome was right for 42 of 43 molecules that react on heating, and 18 of 27 that leave whole, which misses. Another 5 of its slowest cases hadn't ended. No rate was checked for a precursor of Mo, Ru or Hf, on a native oxide, or for any precursor on a layer. The SiO₂ slab isn't in its lowest form. The values here count from the slab as it was prepared, unless they say otherwise.", "definitions": "Energies are electronic ones, in eV, with no zero-point term. A binding energy, a top and a reaction energy count from the surface and the molecule apart, and are negative where they lie lower. A reaction's top is its highest saddle, or what stands in for one, and its products may lie higher still. Its barrier is that top above the whole molecule's bound state, as it's given. No barrier was searched between that state and the gas or a path's start, so the desorption barrier is taken as the binding's size. A reaction's values are those of the site where its path was followed, and its product may lie lower at another. A table of the fastest reaction's rates takes each method's own fastest at each temperature. But on a layer each reaction's way in from the gas was followed too, and gives the top where it's the harder step. A layer's loss counts from the intact layer, with any co-reactant apart. It's that of one of the better-held molecules, so a weaker one may go sooner, and the last ones later. A method that has no value for it is given r²SCAN+rVV10's in the fates. Those and the uptakes are a freshly dosed layer's, before any co-reactant. A star marks what is bound to the surface, and ·H a molecule or ligand that has taken up a hydrogen.", "rates": {"about": "Rates are by transition-state theory, from each named method's energies on r²SCAN+rVV10's structures, with a value for each temperature. The spread is the range of the methods' logarithms. rev-vdW-DF2 and optB88-vdW are close kin, so their agreement shows little. Gases are ideal, with their translation, rigid rotation, symmetry number and spin. Calculated vibrations are r²SCAN+rVV10's harmonic ones, of the whole molecule and of the surface's light atoms that it engages. A small imaginary one counts as real, and any under 50 cm⁻¹ is raised to that. Estimated vibrations come from a rule of ours, which turns a gas's rigid motions into soft vibrations and is fitted to calculated ones, so their prefactors are only typical ones. On 919 calculated states, most of them outside that fit, it misses the free energy's thermal part by 12% on average (about 13-fold in a rate at 280 °C), and by far more with bulky ligands, so it's shifted to match a like calculated state where there is one. For a bulky precursor that is bonded or reacting on an insulator's layer, that shift instead comes from fits of ours to how tightly its structure is held, made on about 4,000 calculated states. With each face left out in turn, they miss those states' thermal part by 5% on average (about threefold in a rate at 250 °C). They're less sure in the most crowded states, and at a top that is no saddle. On a conductor's layer the same fits are used, and are less sure, since they were made on insulators. They're corrected there by half of their mean miss on the clean face, for that precursor or else for others. Every site is taken to cover 0.2 nm², to match the calculated one, to ignore its neighbours and to trap each molecule that strikes it while it's empty. Desorption follows from that by detailed balance. “At once” marks a constant over kT/h, about 10¹³ s⁻¹, where this theory fails and no spread is given. A reaction's rate is how fast an unreacted site is converted for good, if that were its only reaction. A product can fall back until its by-product leaves, or until a further step uses it up, which is assumed to take a second. Only the time that a site spends unreacted is counted, so a rate can exceed that step's. A layer's group that leaves as a molecule counts as lost only once it's in the gas. An H atom that splits off an arriving molecule on a metal is assumed not to return. The rate includes the wait for a molecule, so it can't exceed the collisions, and methods that all reach that limit may still differ on the barrier. Tunnelling, other conformers and a weakly bound molecule's free gliding are left out, so the spread isn't the whole error. These are single steps on an ideal face, and not rates of growth.", "celsius": [150, 250, 350], "pressures_Pa": {"precursor": 10, "inhibitor": 100, "co-reactant": 100}}, "surfaces": {"W(110)": {"is": "bare W(110)", "work_function_eV": {"r²SCAN+rVV10": 4.99}}, "SiO₂": {"is": "amorphous SiO₂ with 4.1 OH per nm²", "note": "This is one patch of 1.5 nm² of one glass, whose sites differ from each other and from other patches'. It has strained small rings, and hollows about 5 Å deep.", "slab's_band_edges_from_the_vacuum_eV": {"r²SCAN+rVV10": {"highest_filled": -8.15, "lowest_empty": -1.93}, "HSE06-D3(BJ)": {"highest_filled": -9.09, "lowest_empty": -1.75}}}}, "precursor_on_the_clean_surfaces": {"SiO₂": {"cell": "1.45 nm², 101 atoms before the gas, 1×1 k-points and 540 eV", "whole_molecule": {"shortest_distances_Å": {"its C to the face's H": 2.1}, "bader_charge_of_the_bound_molecule_e": 0.06, "binding_energy_eV": {"r²SCAN+rVV10": -1.2, "rev-vdW-DF2": -1.09, "optB88-vdW": -1.44, "HSE06-D3(BJ)": -1.35, "ωB97M-V": -1.3, "spread": "0.35 eV (29%)"}, "vibrations": "calculated", "desorption": {"log10_prefactor_per_second_at_250_C": 18.1, "log10_rate_constant_per_second": {"r²SCAN+rVV10": [5.3, 7.8, 9.4], "rev-vdW-DF2": [6.6, 8.9, 10.3], "optB88-vdW": [5.5, 7.5], "HSE06-D3(BJ)": [3.4, 6.3, 8.2], "ωB97M-V": [4.1, 6.8, 8.6]}}}, "fastest_reaction_by_r²SCAN+rVV10_at_250_C": {"equation": "O–H* + HfCp₂Me₂ → O–Hf(C₅H₅)₂Me* + CH₄", "doubts": ["Some of these results are doubtful; see the notes after them."], "sort": "exchange of its Me with the face's O–H", "lengths_at_its_top_Å": {"O–H, parting": 1.31, "Hf–C, parting": 2.43, "H–C, forming": 1.32, "Hf–O, forming": 3.58}, "reaction_energy_with_the_by_product_in_the_gas_eV": {"r²SCAN+rVV10": -2.51, "rev-vdW-DF2": -2.42, "optB88-vdW": -2.74, "HSE06-D3(BJ)": -2.58, "ωB97M-V": -2.59, "spread": "0.32 eV (13%)"}, "desorption_barrier_of_the_by_product_eV": {"r²SCAN+rVV10": 0.16, "rev-vdW-DF2": 0.15, "optB88-vdW": 0.22, "HSE06-D3(BJ)": 0.18, "ωB97M-V": 0.18, "spread": "0.07 eV (44%)"}, "vibrations": "calculated", "log10_prefactor_per_second_at_250_C": 12.4, "notes_on_the_results": {"doubts": ["Another proposed path, which might be lower, came to nothing in DFT."]}}, "other_reactions": [{"equation": "O–H* + HfCp₂Me₂ → O–Hf(C₅H₅)Me₂* + CpH", "doubts": ["Some of these results are doubtful; see the notes after them."], "r²SCAN+rVV10": {"reaction_energy_with_the_by_product_in_the_gas_eV": -0.49}, "notes_on_the_results": {"doubts": ["Its saddle is very loose, or another motion's."]}}]}}, "inhibitor_on_the_clean_surfaces": {"W(110)": {"cell": "1.13 nm², 64 atoms before the gas, 3×3 k-points and 510 eV", "whole_molecule": {"shortest_distances_Å": {"its C to the face's W": 2.14}, "its_most_stretched_bond": "C–C, by 18%", "bader_charge_of_the_bound_molecule_e": -1.23, "binding_energy_eV": {"r²SCAN+rVV10": -5.03, "rev-vdW-DF2": -4.49, "optB88-vdW": -4.3, "spread": "0.73 eV (15%)"}, "vibrations": "calculated", "desorption": {"log10_prefactor_per_second_at_250_C": 19.1, "log10_rate_constant_per_second": {"r²SCAN+rVV10": [-40.7, -29.2, -21.5], "rev-vdW-DF2": [-34.2, -24.0, -17.1], "optB88-vdW": [-31.9, -22.2, -15.6], "spread": [8.8, 7.0, 5.9]}}}, "fastest_reaction_by_r²SCAN+rVV10_at_250_C": {"equation": "hexyne → C₆H₉* + H*, by C–H scission", "doubts": ["Some of these results are doubtful; see the notes after them."], "sort": "scission of one of its C–H bonds", "lengths_at_its_top_Å": {"C–H, parting": 1.64}, "bader_charge_of_the_gas's_atoms_at_its_end_e": -1.89, "barrier_eV": {"r²SCAN+rVV10": 0.53, "rev-vdW-DF2": 0.49, "optB88-vdW": 0.55, "spread": "0.06 eV (11%)"}, "top_eV": {"r²SCAN+rVV10": -4.5, "rev-vdW-DF2": -3.99, "optB88-vdW": -3.75, "spread": "0.75 eV (17%)"}, "vibrations": "calculated", "log10_prefactor_per_second_at_250_C": 13.4, "notes_on_the_results": {"doubts": ["By r²SCAN+rVV10 at 250 °C its H could return within a second, so its rate holds only if that H is carried off.", "Its reaction energy is that of a lower form of the product, to which no way was calculated."]}}, "log10_rate_of_the_fastest_reaction_per_site_per_second": {"r²SCAN+rVV10": [5.5, 5.4, 5.4], "rev-vdW-DF2": [5.5, 5.4, 5.4], "optB88-vdW": [5.5, 5.4, 5.4], "spread": [0.0, 0.0, 0.0]}}}, "inhibitor_layers": {"W(110)": {"form": "a layer of C₆H₉ from hexyne, held by C–W bonds (hexyne → C₆H₉* + ½ H₂)", "molecules_in_the_cell": 5, "molecules_per_nm2": 3.4, "height_Å": 4.8, "bonds_to_the_face": {"C–W": {"for_each_molecule": 7.0, "mean_Å": 2.26}}, "share_of_the_face_hidden_from_above": 0.96, "widest_opening_from_above_Å": 1.0, "widest_opening_with_one_missing_Å": 3.5, "energy_of_adding_the_first_eV": {"r²SCAN+rVV10": -4.07, "rev-vdW-DF2": -3.72, "optB88-vdW": -3.58, "spread": "0.49 eV (12%)"}, "loss_by_H₂O": {"equation": "C₆H₉* + H₂O → hexyne + OH*", "doubts": ["Some of these results are doubtful; see the notes after them."], "top_eV": {"rev-vdW-DF2": -0.11, "optB88-vdW": -0.09}, "note": "In r²SCAN+rVV10 its top is crossed far faster than this, and the rate is set by the escape of what leaves.", "reaction_energy_with_the_by_product_adsorbed_eV": {"rev-vdW-DF2": -1.01, "optB88-vdW": -1.09}, "reaction_energy_with_the_by_product_in_the_gas_eV": {"r²SCAN+rVV10": 2.38, "rev-vdW-DF2": 2.11, "optB88-vdW": 1.95, "spread": "0.43 eV (18%)"}, "vibrations": "calculated", "log10_rate_per_molecule_per_second": {"rev-vdW-DF2": [-16.5, -8.2], "optB88-vdW": [-15.2, -10.1, -7.0]}, "notes_on_the_results": {"doubts": ["The layer is crowded, in that its weakest molecule gains 1.1 eV less than a lone one in r²SCAN+rVV10. Any one molecule's loss can relieve that, so a fast loss may only thin the layer."]}}}, "SiO₂": {"form": "a layer of C₆H₁₁ from hexyne, held by C–O bonds, in place of some of the face's H (hexyne + H* → C₆H₁₁*)", "doubts": ["Some of these results are doubtful; see the notes after them."], "molecules_in_the_cell": 5, "molecules_per_nm2": 3.4, "height_Å": 4.4, "bonds_to_the_face": {"C–O": {"for_each_molecule": 1.0, "mean_Å": 1.39}}, "share_of_the_face_hidden_from_above": 0.94, "widest_opening_from_above_Å": 1.2, "widest_opening_with_one_missing_Å": 4.1, "face's_protons_left_in_the_cell": {"O–H": 1}, "energy_of_adding_the_first_eV": {"r²SCAN+rVV10": -1.68, "rev-vdW-DF2": -1.61, "optB88-vdW": -1.79, "HSE06-D3(BJ)": -1.78, "ωB97M-V": -1.64, "spread": "0.18 eV (11%)"}, "notes_on_the_results": {"doubts": ["By r²SCAN+rVV10 this form wouldn't be taken up in 100 s at 100 Pa and then stay for a second, between 100 and 300 °C, so the layer may not form.", "The layer with a hole lies 0.3 eV above the best packing of as many molecules, and one of its face's atoms is 1.6 Å from its place on the clean face. So the hole may be more reactive than a site that was never filled."]}}}, "precursor_on_a_full_layer": {"W(110)": {"cell": "1.48 nm², with 159 atoms in the slab and its layer, 2×2 k-points and a cutoff of 510 eV", "not_searched": ["No attack on the inhibitor was searched, since none of the usual sorts suits it and this precursor.", "The clean face's reaction HfCp₂Me₂ → C₁₂H₁₅Hf* + H*, by C–H scission wasn't searched here."], "whole_molecule": {"shortest_distances_Å": {"its H to an inhibitor's H": 2.21}, "height_of_its_Hf_above_the_undisturbed_layer's_highest_heavy_atom_Å": 3.6, "bader_charge_of_the_bound_molecule_e": -0.01, "binding_energy_eV": {"r²SCAN+rVV10": -0.63, "rev-vdW-DF2": -0.52, "optB88-vdW": -0.76, "spread": "0.24 eV (38%)"}, "vibrations": "estimated", "desorption": {"log10_prefactor_per_second_at_250_C": 17.8, "log10_rate_constant_per_second": {"r²SCAN+rVV10": [11.6, 12.8, "at once"], "rev-vdW-DF2": [12.9, "at once", "at once"], "optB88-vdW": [10.1, 11.6, 12.6], "spread": [2.8, null, null]}}}, "fastest_reaction_by_r²SCAN+rVV10_at_250_C": {"equation": "HfCp₂Me₂ → Hf(C₅H₅)₂Me* + Me*", "doubts": ["Some of these results are doubtful; see the notes after them."], "sort": "scission of its Hf–Me bond", "lengths_at_its_top_Å": {"Hf–C, parting": 3.36}, "barrier_eV": {"r²SCAN+rVV10": 3.2, "rev-vdW-DF2": 3.11, "optB88-vdW": 3.11, "spread": "0.09 eV (3%)"}, "top_eV": {"r²SCAN+rVV10": 2.57, "rev-vdW-DF2": 2.58, "optB88-vdW": 2.35, "spread": "0.23 eV (9%)"}, "vibrations": "estimated", "log10_prefactor_per_second_at_250_C": 10.7, "notes_on_the_results": {"doubts": ["Its product has a HfC₁₁H₁₃ with no bond to the face or the layer. Whether that would stay wasn't calculated."]}}, "log10_rate_of_the_fastest_reaction_per_site_per_second": {"r²SCAN+rVV10": [-33.6, -27.8, -24.0], "rev-vdW-DF2": [-33.8, -28.0, -24.5], "optB88-vdW": [-31.0, -25.7, -23.1], "spread": [2.8, 2.3, 1.4]}}, "SiO₂": "It wasn't calculated, since this layer isn't shown to stay at any of these temperatures, by any of the methods."}, "precursor_on_a_layer_with_one_molecule_missing": {"W(110)": {"cell": "1.48 nm², with 144 atoms in the slab and its layer, 2×2 k-points and a cutoff of 510 eV", "not_searched": ["No attack on the inhibitor was searched, since none of the usual sorts suits it and this precursor.", "The clean face's reaction HfCp₂Me₂ → C₁₂H₁₅Hf* + H*, by C–H scission wasn't searched here."], "whole_molecule": {"shortest_distances_Å": {"its H to an inhibitor's H": 2.1}, "height_of_its_Hf_above_the_undisturbed_layer's_highest_heavy_atom_Å": 2.0, "bader_charge_of_the_bound_molecule_e": -0.01, "binding_energy_eV": {"r²SCAN+rVV10": -0.81, "rev-vdW-DF2": -0.67, "optB88-vdW": -0.94, "spread": "0.27 eV (33%)"}, "vibrations": "estimated", "desorption": {"log10_prefactor_per_second_at_250_C": 17.8, "log10_rate_constant_per_second": {"r²SCAN+rVV10": [9.5, 11.1, 12.2], "rev-vdW-DF2": [11.2, 12.4, "at once"], "optB88-vdW": [7.9, 9.8, 11.1], "spread": [3.3, 2.6, null]}}}, "fastest_reaction_by_r²SCAN+rVV10_at_250_C": {"doubts": ["Some of these results are doubtful; see the notes after them."], "sort": "scission of its Hf–Me bond", "lengths_at_its_top_Å": {"Hf–C, parting": 2.61}, "barrier_eV": {"r²SCAN+rVV10": 2.67, "rev-vdW-DF2": 2.81, "optB88-vdW": 3.25, "spread": "0.58 eV (22%)"}, "top_eV": {"r²SCAN+rVV10": 1.86, "rev-vdW-DF2": 2.14, "optB88-vdW": 2.31, "spread": "0.45 eV (24%)"}, "vibrations": "estimated", "log10_prefactor_per_second_at_250_C": 9.2, "notes_on_the_results": {"doubts": ["A constrained structure stands in for its transition state, so its rate is rough.", "Its top is a structure with its reacting bonds held near the proposed lengths, since DFT's own scan from there met no smooth crest (a tenth of such scans rose by over 0.2 eV and then fell).", "Other bonds changed too, or an inhibitor was pushed up, and the energies include that."]}}, "log10_rate_of_the_fastest_reaction_per_site_per_second": {"r²SCAN+rVV10": [-24.3, -20.9, -20.0], "rev-vdW-DF2": [-27.6, -24.6, -23.4], "optB88-vdW": [-29.6, -25.2, -23.7], "spread": [5.3, 4.3, 3.7]}}, "SiO₂": "It wasn't calculated, since this layer isn't shown to stay at any of these temperatures, by any of the methods."}, "comparison": {"about": "These are calculated steps on ideal slabs, and no forecast of whether or where a film grows, even where the methods agree. A rule that we built on such steps called 22 of 50 published cases of selective deposition rightly (44%), where always saying “no selectivity” gets 25. What follows comes from the same states as the rates above. The precursor's uptake is how often an empty site gains it for at least a second. Where the bound molecule stays that long, every collision is assumed to count, less any that a calculated saddle before that state turns back. Otherwise it's the collisions times the chance of its likeliest reaction that leaves its central atom there. It has a range where a product can fall back or carry that atom off, or where the whole molecule, if it ignored its neighbours, would fill most sites but leaves within a second, as the further step that uses that state up takes a second or no time. Where r²SCAN+rVV10 has a by-product leave within that second, its calculated exit is the further step, and gives no range. By our own criterion the inhibitor stays where a lone molecule takes the layer's form within 100 s at 100 Pa, and then can't return to the gas within a second. A form that loses an H to a metal, or an acidic one to a bare metallic nitride's N or a metal's adsorbed O (whose hop to the metal is assumed), stays instead unless it's over 0.2 eV uphill in free energy, with that H adsorbed or gone as H₂ at 0.1 Pa, and always where we lack the H's energy. The layer is then taken to be complete, unless heat removes one of its molecules, or takes one over the top of a scission on a metal (other than a β hydrogen's), within a second, which may only thin it, and the precursor then has no rate. Nor has it where a form that wouldn't last crosses such a top, or loses one of two fragments other than H, sooner than it returns to the gas. Otherwise, where no form stays the surface is taken to be clean, though a few molecules may still break there, and where only another form does, whose layer wasn't calculated, the precursor has no rate. A layer is full by our own cut-off on what a further molecule gains, and a missing molecule's site is as it was before the inhibitor came. Further bonds, cross-links and reactions of a molecule's leftover ligands are left out, and only a few sorts of loss were searched. A form that has given off a by-product is assumed not to return, though on a hydroxylated oxide it might, by taking a neighbouring OH's proton.", "the_inhibitor's_fate": {"W(110)": {"note": "These leave out its decomposition, which has no calculated rate.", "r²SCAN+rVV10": ["stays unless it decomposes", "stays unless it decomposes", "stays unless it decomposes"], "rev-vdW-DF2": ["stays unless it decomposes", "stays unless it decomposes", "stays unless it decomposes"], "optB88-vdW": ["stays unless it decomposes", "stays unless it decomposes", "stays unless it decomposes"]}, "SiO₂": {"r²SCAN+rVV10": ["reacts too slowly to stay", "reacts too slowly to stay", "reacts too slowly to stay"], "rev-vdW-DF2": ["reacts too slowly to stay", "reacts too slowly to stay", "reacts too slowly to stay"], "optB88-vdW": ["reacts too slowly to stay", "reacts too slowly to stay", "reacts too slowly to stay"], "HSE06-D3(BJ)": ["reacts too slowly to stay", "reacts too slowly to stay", "reacts too slowly to stay"], "ωB97M-V": ["reacts too slowly to stay", "reacts too slowly to stay", "reacts too slowly to stay"]}}, "log10_of_the_precursor's_uptake_on_W(110)_over_that_on_SiO₂": {"without the inhibitor": {"r²SCAN+rVV10": [0.0, 0.0, 0.3], "rev-vdW-DF2": [0.0, 0.1, 0.4], "optB88-vdW": [0.0, 0.0, 0.0], "spread": [0.0, 0.1, 0.4]}}, "at_250_C": {"the inhibitor": "By r²SCAN+rVV10, on W(110) the inhibitor stays unless it decomposes, and on SiO₂ it reacts too slowly to stay. On W(110) no rate is given for the layer's loss by heat.", "without the inhibitor": "By r²SCAN+rVV10, on W(110) the precursor binds by 4.4 eV and stays, and is assumed to be taken up at every collision, which is an upper limit, as any barrier on its way in is left out. On W(110) its bound state already has a bond far longer than in the gas, and so is partly reacted. On SiO₂ the precursor is taken up by reacting (O–H* + HfCp₂Me₂ → O–Hf(C₅H₅)₂Me* + CH₄), at about 10^4 s⁻¹. Its calculated uptake is within tenfold on the two by all 3 methods. It's over 1 s⁻¹ on both by all 3 methods."}}, "run_times": {"about": "Measured hours of all the calculations that this pair draws on, most of which other records share. A card is a GPU.", "programs": ["dft", "dft", "PET-MAD-S 1.6.0", "simple-dftd3 1.7"], "r²SCAN+rVV10": {"core_hours": 1105.06, "card_hours": 0.38}, "rev-vdW-DF2": {"core_hours": 91.27}, "optB88-vdW": {"core_hours": 103.21}, "HSE06-D3(BJ)": {"core_hours": 0.34, "card_hours": 0.15}, "ωB97M-V": {"core_hours": 1.16, "card_hours": 0.29}, "searches, and other runs": {"core_hours": 341.95, "card_hours": 0.21}}}